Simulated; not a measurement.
{"formula": "RbBiSiS4", "space_group": "P2_1/c", "property": "dielectric response", "method": {"name": "r²SCAN perturbation theory for the field, and r²SCAN+rVV10 finite displacements for the vibrations, at 0 K", "program": "dft", "known_error": "In our tests of r²SCAN on salts of Pb or Bi, without spin–orbit coupling, the static permittivity was typically 17% from the measured one and up to 68% (12 crystals), and no electronic permittivity under 10 was compared with a measurement."}, "notes": ["The indices and the reflectance, at normal incidence, hold well below the gap and above the vibrations, and the polarisability is by Clausius and Mossotti's relation. A single permittivity is a mean over directions, and the single index and the reflectance follow from the mean electronic permittivity. The principal indices are listed lowest first, and the birefringence is their spread.", "Tensors have x along a and y in the plane of a and b, and a Born tensor is that of the atom at its site's listed position, with a row for each direction of the field. An element's sites are numbered in the structure's order.", "The listed frequencies are harmonic, at Γ and transverse, with each degenerate set given once. Stability away from Γ wasn't calculated.", "The remaining notes are on the crystal's structure and ground state.", "Without spin–orbit coupling, the gap in r²SCAN+rVV10 of a compound of Pb, Bi or Po can be far wider than the real one, as it is in PbTe and Bi₂Te₃.", "With spin–orbit coupling a gap in r²SCAN+rVV10 is usually too narrow, so it needn't be nearer the real one than the gap without."], "structure": {"cell": {"a": 6.47, "b": 6.731, "c": 17.745, "beta": 108.33}, "sites": [["Rb", "4e", 0.219, 0.2534, 0.4655], ["Bi", "4e", 0.2617, 0.2051, 0.2226], ["Si", "4e", 0.2971, 0.7304, 0.8412], ["S", "4e", 0.0944, 0.7555, 0.414], ["S", "4e", 0.0978, 0.685, 0.7205], ["S", "4e", 0.4775, 0.5065, 0.1351], ["S", "4e", 0.4914, 0.509, 0.3557]], "relaxed_in": "r²SCAN+rVV10", "starting_structure": "a measured one from the Crystallography Open Database"}, "values": {"static_permittivity": 22.4, "electronic_permittivity": 5.55, "ionic_permittivity": 16.8, "refractive_index": 2.36, "principal_refractive_indices": [2.042, 2.451, 2.546], "birefringence": 0.503, "reflectance_below_the_gap": 0.163, "electronic_polarisability_Å3_per_formula_unit": 26.4, "static_permittivity_tensor": [[25.2, 0, -0.58], [0, 34.4, 0], [-0.58, 0, 7.57]], "electronic_permittivity_tensor": [[6.48, 0, -0.05], [0, 6.01, 0], [-0.05, 0, 4.17]], "born_charges_e": [{"site": "Rb", "mean": 1.41, "tensor": [[1.18, 0.02, -0.09], [-0.01, 1.2, -0.09], [-0.09, -0.03, 1.86]]}, {"site": "Bi", "mean": 4.53, "tensor": [[5.86, 0.36, 0.1], [-0.63, 5.1, -0.16], [0.15, -0.41, 2.63]]}, {"site": "Si", "mean": 2.27, "tensor": [[3.53, 0.52, 0], [0.13, 2.33, 1.09], [-0.44, 0.12, 0.95]]}, {"site": "S1", "mean": -1.88, "tensor": [[-2.86, -0.07, -0.07], [-0.47, -0.99, -0.12], [-0.04, -0.1, -1.78]]}, {"site": "S2", "mean": -2.17, "tensor": [[-2.84, 1.11, -0.13], [0.97, -2.51, -0.78], [0.07, -0.31, -1.16]]}, {"site": "S3", "mean": -2.03, "tensor": [[-2.13, -0.32, -0.29], [-0.44, -2.48, -0.39], [0.05, -0.21, -1.47]]}, {"site": "S4", "mean": -2.14, "tensor": [[-2.74, -0.15, 0.48], [-0.23, -2.65, -0.12], [0.29, -0.04, -1.03]]}], "infrared_active_frequencies_cm-1": [45, 46, 48, 51, 53, 62, 67, 77, 94, 96, 107, 110, 114, 123, 126, 141, 141, 146, 149, 156, 174, 187, 207, 221, 229, 248, 255, 260, 261, 276, 278, 399, 400, 508, 509, 516, 517, 550, 554], "permittivity_that_each_adds": [1.54, 2.31, 0.01, 0.93, 0.76, 1.03, 0.07, 3.88, 0.28, 0.25, 0.19, 2.49, 0.09, 1.13, 0.01, 0.0, 0.08, 0.49, 0.09, 0.06, 0.06, 0.01, 0.0, 0.06, 0.0, 0.15, 0.32, 0.02, 0.07, 0.04, 0.02, 0.0, 0.01, 0.04, 0.04, 0.04, 0.11, 0.01, 0.16], "other_optical_frequencies_cm-1": [22, 25, 44, 49, 52, 55, 58, 60, 65, 68, 74, 80, 85, 106, 109, 112, 128, 128, 139, 142, 149, 155, 156, 177, 188, 206, 221, 229, 248, 255, 259, 268, 277, 278, 399, 400, 507, 515, 516, 517, 548, 553], "highest_polar_longitudinal_frequency_cm-1": 579}, "ground_state": {"method": "r²SCAN+rVV10", "program": "dft", "energy_above_hull_meV_per_atom": 0, "magnetic_order": "none"}, "notes_on_the_results": {"notes": ["Of the 16.8 that the ions add to the mean permittivity, 3.88 comes from the vibration at 77 cm⁻¹ (kinetic energy 50% S, 33% Rb and 10% Si), 2.49 from that at 110 cm⁻¹ (70% S and 23% Bi) and 2.31 from that at 46 cm⁻¹ (59% Bi and 32% Rb). The lowest vibration that adds 0.1 or more is at 45 cm⁻¹ (74% Rb, 12% Bi and 11% S), and adds 1.54. The polar vibrations' mean frequency, weighted by what each adds and taken over inverse squares, is 66 cm⁻¹.", "The lowest optical vibration's kinetic energy is 71% Bi and 20% S, and the highest one's 66% Si and 34% S.", "The structure's symmetry forbids piezoelectricity."]}, "run_times": {"this_property": ["r²SCAN+rVV10 finite-difference Γ-point phonons with their ground state (28 atoms, 24 k-points): 9.2 min on 16 vCPUs (Intel Xeon).", "r²SCAN DFPT permittivity and Born charges with their ground state (28 atoms, 24 k-points, further k-points of its own for the field's response): 31 s on 16 vCPUs (AMD EPYC).", "Together these used 2.6 vCPU-hours."]}}